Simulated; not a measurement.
{"formula": "Cs4NaCr3Br12", "space_group": "Im-3m", "property": "band gap", "method": {"name": "HSE06, without phonons or spin–orbit coupling", "program": "dft", "known_error": "In our tests HSE06 and r²SCAN disagreed on which magnets are half-metals, as on Co₂MnSi and Co₂FeSi, and we have no test of one spin's gap against measurement."}, "notes": ["HSE06 exaggerates a metal's splitting of the spins, and can make a half-metal of one that really has no such gap, or no moments.", "The calculation keeps the crystal's symmetry, so it could miss a gap that needs orbitals or charges to order, or atoms to pair.", "The remaining notes are on the crystal's structure and ground state.", "r²SCAN+U+rVV10 can choose the wrong magnetic order, or give one to a crystal that really has none."], "caution": "The crystal's structure or ground state is in some doubt; see the notes after the results.", "values": {"band_gap_eV": 0.0, "gap_of_one_spin_eV": 4.86, "sizes_of_the_largest_moments_within_atomic_spheres_μB": {"Cr": 3.39}}, "structure": {"cell": {"a": 10.689}, "sites": [["Cs", "8c", 0.25, 0.25, 0.25], ["Na", "2a", 0, 0, 0], ["Cr", "6b", 0, 0.5, 0.5], ["Br", "12d", 0.25, 0, 0.5], ["Br", "12e", 0.266, 0, 0]], "relaxed_in": "r²SCAN+U+rVV10 (U = 1 eV on Cr)", "starting_structure": "a calculated one from the Alexandria database"}, "ground_state": {"method": "r²SCAN+U+rVV10", "program": "dft", "energy_above_hull_meV_per_atom": 5, "band_gap_eV": 0.0, "magnetic_order": "ferromagnetic"}, "notes_on_the_results": {"notes": ["It is a half-metal in HSE06: the minority spin has a gap of 4.86 eV, with the Fermi level about 1.7 eV above the gap's lower edge.", "In r²SCAN+U+rVV10 it is a half-metal too.", "The remaining notes are on the crystal's structure and ground state.", "The gap depends on the magnetic order: on the k-points of the final runs in r²SCAN+U+rVV10, an order with opposed spins at +16.0 meV per Cr has a gap of about 0.3 eV, where the given order has none.", "The Cr ions lie on a symmetry axis and, by a rough count from the net moment, may have their d level partly filled, and no run started from a Jahn–Teller distortion that alternates from ion to ion. So r²SCAN+U+rVV10 could have missed a gap that needs such a distortion, or an order of the orbitals or charges.", "The crystal comes out as a metal with its U, which suits insulators: a U favours moments, and an order of charges or orbitals that would open a gap can be missed."]}, "run_times": {"this_property": ["HSE06 single point with band energies (20 atoms, 3×3×3 k-mesh, bands at 6 k-points, spin-polarised): 72 s on 16 vCPUs (AMD EPYC).", "HSE06 single point with band energies (20 atoms, 3×3×3 k-mesh, bands at 6 k-points, spin-polarised): 72 s on 32 vCPUs (Intel Xeon).", "PBEsol+U single point, 2 runs (20 atoms, 2×2×2 k-mesh, spin-polarised): 10 s each on 4 vCPUs (Intel Xeon).", "PBEsol+U search for the lowest filling of the orbitals (20 atoms, 2×2×2 k-mesh, spin-polarised, light settings): 1.7 min on 4 vCPUs (Intel Xeon).", "Together these used 66 vCPU-minutes."]}}